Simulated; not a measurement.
{"material": "amorphous Al₃₆La₃₂Si₃₂ oxynitride with 32% N", "family": "silicate glasses and oxynitrides", "design": {"base": "Al", "second": "La", "second_percent": 32, "third": "Si", "third_percent": 32, "fourth": null, "fourth_percent": 0, "nitrogen": 32}, "nominal_atomic_percent": {"Al": 14.81, "La": 13.16, "N": 18.84, "O": 40.03, "Si": 13.16}, "method": "One cell of this glass, which learned potentials quenched from the melt and DFT then relaxed. One cell's values scatter about the glass's. Springs kept the hot anions from pairing. So fast a quench leaves more disorder than a real glass has, and the composition may really crystallise or unmix. VASP then calculated the cells in r²SCAN+rVV10 at one k-point, without spin. A cell counts as relaxed if no force is over 0.15 eV/Å. A learned potential proposes how the ions follow a strain or a field, and directions in which it slides are pinned. That can leave one cell's modulus a fifth too high. The moduli are Voigt's averages, an upper bound. Neighbours are counted within 1.32 times the cation's usual distance to its three nearest anions, and their means are over the cations. The mean bond length averages each kind of bond's median. The formation energy is from the elements' crystals and molecules, whose runs had their own cutoff and k-meshes, with no correction. The electrons' responses are plain r²SCAN's. The spectrum is of independent electrons on a finer mesh, with the empty bands raised by HSE06's shift. Tauc's line is fitted where α is 30,000 to 200,000 per cm, and no gap is given where it ends well below the cells' lowest transitions. The index is at 633 nm, from ε∞ in a finite field, with that spectrum's dispersion.", "check_against_measurements": {"summary": "Against measurements on dense films and bulk glasses of oxides and oxynitrides, this method's mean error, and its root-mean-square error in a change, were: density 1% low and 5% (45 cases); Young's modulus 18% low and 21% (29 cases); index 1% high and 3% (34 cases); dielectric constant κ 3% low and 37% (76 cases); Tauc gap 13% low and 23% (31 cases, and 1 with no value). Over amorphous materials of all sorts, they were 1% high and 2% for 50 bond lengths, and 1% high and 13% for 53 coordination numbers. No formation energy or thermal conductivity was compared.", "properties": {"density": {"bar": "met", "least_change_taken_as_resolved": "12%"}, "Young's modulus": {"bar": "missed, with an error in a change of 21% (23% among films), against a bar of 11% and 64% for predicting no change", "least_change_taken_as_resolved": "26%"}, "refractive index": {"bar": "missed, with an error in a change of 4.1% among films, against a bar of 3.5% and 19% for predicting no change", "least_change_taken_as_resolved": "7%"}, "dielectric constant κ": {"bar": "missed, with an error in a change of 37% (45% among films), against a bar of 15% and 90% for predicting no change", "least_change_taken_as_resolved": "45%"}, "Tauc gap": {"bar": "missed, with an error in a change of 23%, against a bar of 9% and 39% for predicting no change", "least_change_taken_as_resolved": "26%"}, "mean bond length": {"bar": "missed, with an error in a change of 2.7% among films, against a bar of 2% and 22% for predicting no change", "least_change_taken_as_resolved": "4%"}, "mean coordination number": {"bar": "missed, with an error in a change of 13% (15% among films), against a bar of 10% and 69% for predicting no change", "least_change_taken_as_resolved": "17%"}}}, "atoms_in_the_cell": {"Al": 15, "La": 14, "N": 19, "O": 41, "Si": 13}, "density_g_per_cm3": 4.471, "youngs_modulus_gpa": 120.047, "mean_coordination": 5.238, "mean_bond_length_angstrom": 2.144, "formation_energy_ev_per_atom": -2.732, "static_dielectric_constant": 15.485, "refractive_index": 1.95, "tauc_gap_ev": 4.458, "bulk_modulus_gpa": 105.672, "shear_modulus_gpa": 45.796, "electronic_dielectric_constant": 3.699, "hse06_gap_between_levels_at_gamma_ev": 4.008, "failures": [], "structure_from_the_learned_potential": {"cubic_cell_side_angstrom": 11.059, "positions_angstrom": {"Al": [[4.212, 6.228, 1.783], [4.975, 3.143, 0.971], [2.361, 8.473, 0.727], [3.098, 7.621, 3.906], [9.991, 10.472, 8.678], [7.643, 8.444, 9.338], [3.793, 7.472, 7.849], [7.076, 6.31, 0.332], [9.773, 8.138, 10.851], [10.042, 4.439, 6.993], [7.416, 10.946, 2.292], [7.476, 3.794, 5.935], [0.54, 1.754, 2.926], [8.957, 1.741, 8.744], [9.886, 7.17, 8.135]], "La": [[6.503, 8.081, 3.04], [5.746, 0.531, 10.492], [0.583, 4.771, 4.009], [4.616, 4.92, 5.647], [4.176, 4.626, 9.457], [0.407, 3.268, 11.004], [0.708, 8.782, 6.144], [2.121, 10.489, 9.473], [10.803, 9.357, 2.813], [0.263, 1.528, 6.331], [8.655, 2.992, 2.51], [4.534, 10.187, 6.311], [3.675, 10.566, 2.5], [8.374, 10.786, 5.405]], "N": [[9.784, 6.844, 3.768], [2.177, 1.126, 3.676], [9.418, 8.818, 9.06], [0.805, 6.863, 7.936], [4.852, 1.083, 4.853], [3.802, 9.424, 0.005], [7.013, 5.042, 10.0], [9.689, 7.58, 6.348], [10.39, 1.189, 1.723], [6.503, 4.668, 7.202], [0.755, 4.426, 6.475], [9.001, 4.761, 5.468], [1.505, 3.201, 2.082], [10.099, 0.83, 9.928], [7.381, 1.203, 3.509], [7.2, 7.191, 8.114], [2.633, 1.187, 6.443], [5.512, 7.207, 0.836], [4.217, 1.875, 1.948]], "O": [[10.273, 7.414, 1.347], [4.435, 8.884, 4.11], [6.142, 9.235, 9.833], [10.616, 10.643, 5.04], [5.934, 10.164, 1.835], [6.747, 9.307, 6.393], [3.965, 3.211, 7.596], [4.421, 7.231, 9.457], [4.746, 2.612, 10.363], [2.054, 1.84, 9.037], [7.309, 1.979, 5.974], [9.796, 2.863, 7.714], [5.02, 7.421, 6.551], [8.272, 9.647, 3.17], [8.894, 0.342, 7.637], [8.014, 0.471, 0.712], [2.961, 8.974, 7.59], [1.69, 5.185, 10.063], [1.577, 9.863, 1.398], [9.957, 9.781, 0.557], [7.926, 5.989, 1.869], [9.129, 3.483, 11.048], [3.151, 5.824, 7.528], [9.107, 5.437, 8.174], [10.43, 6.63, 9.989], [1.554, 7.916, 10.347], [7.435, 2.27, 9.486], [7.286, 6.964, 5.23], [4.225, 0.515, 8.471], [4.221, 4.706, 0.989], [8.026, 7.679, 10.887], [3.249, 3.259, 4.308], [10.277, 4.811, 2.05], [6.31, 3.597, 4.463], [4.415, 6.289, 3.564], [10.696, 2.577, 4.21], [1.783, 8.805, 4.06], [0.478, 10.477, 7.829], [2.138, 6.484, 5.329], [2.771, 7.281, 1.985], [6.761, 3.209, 0.911]], "Si": [[3.267, 1.803, 7.929], [9.673, 0.339, 0.44], [6.662, 7.688, 6.6], [3.251, 1.657, 4.956], [9.538, 6.26, 2.219], [7.591, 3.516, 10.56], [4.973, 8.297, 10.628], [1.611, 5.808, 6.842], [6.318, 1.91, 4.593], [0.965, 6.567, 9.631], [9.012, 6.521, 5.235], [2.892, 2.517, 2.722], [7.413, 5.502, 8.341]]}}, "structure_relaxed_by_dft": {"cubic_cell_side_angstrom": 11.054, "positions_angstrom": {"Al": [[4.209, 6.232, 1.779], [4.966, 3.14, 0.98], [2.363, 8.471, 0.729], [3.105, 7.612, 3.925], [9.991, 10.47, 8.667], [7.644, 8.453, 9.323], [3.788, 7.466, 7.84], [7.065, 6.306, 0.329], [9.763, 8.125, 10.839], [10.049, 4.446, 6.983], [7.403, 10.932, 2.283], [7.483, 3.801, 5.914], [0.533, 1.742, 2.922], [8.96, 1.753, 8.743], [9.9, 7.16, 8.143]], "La": [[6.498, 8.068, 3.058], [5.713, 0.525, 10.549], [0.576, 4.753, 4.005], [4.613, 4.925, 5.635], [4.217, 4.627, 9.448], [0.433, 3.209, 10.927], [0.72, 8.781, 6.144], [2.1, 10.475, 9.502], [10.78, 9.336, 2.806], [0.257, 1.528, 6.331], [8.662, 2.97, 2.488], [4.537, 10.202, 6.342], [3.656, 10.538, 2.52], [8.37, 10.793, 5.388]], "N": [[9.76, 6.879, 3.763], [2.169, 1.138, 3.692], [9.422, 8.816, 9.047], [0.823, 6.839, 7.927], [4.844, 1.106, 4.887], [3.804, 9.438, 0.013], [7.007, 5.03, 9.986], [9.716, 7.549, 6.357], [10.373, 1.163, 1.733], [6.506, 4.691, 7.172], [0.768, 4.411, 6.461], [9.015, 4.759, 5.449], [1.487, 3.18, 2.067], [10.095, 0.825, 9.925], [7.358, 1.198, 3.496], [7.193, 7.197, 8.106], [2.614, 1.21, 6.461], [5.504, 7.218, 0.829], [4.2, 1.85, 1.935]], "O": [[10.262, 7.398, 1.337], [4.439, 8.883, 4.126], [6.149, 9.256, 9.823], [10.601, 10.62, 5.022], [5.914, 10.159, 1.829], [6.749, 9.311, 6.375], [3.953, 3.217, 7.606], [4.428, 7.251, 9.443], [4.746, 2.614, 10.361], [2.028, 1.868, 9.075], [7.319, 1.986, 5.964], [9.831, 2.884, 7.749], [5.011, 7.419, 6.541], [8.254, 9.64, 3.167], [8.942, 0.373, 7.604], [8.001, 0.472, 0.711], [2.953, 8.973, 7.578], [1.687, 5.153, 10.052], [1.564, 9.873, 1.364], [9.939, 9.764, 0.548], [7.899, 5.994, 1.877], [9.136, 3.47, 11.022], [3.166, 5.814, 7.522], [9.107, 5.439, 8.165], [10.436, 6.639, 9.97], [1.582, 7.892, 10.343], [7.43, 2.254, 9.475], [7.289, 6.967, 5.23], [4.186, 0.513, 8.494], [4.226, 4.706, 0.998], [8.02, 7.66, 10.859], [3.247, 3.277, 4.302], [10.232, 4.802, 2.082], [6.309, 3.599, 4.448], [4.425, 6.289, 3.563], [10.662, 2.552, 4.2], [1.786, 8.804, 4.061], [0.488, 10.468, 7.83], [2.164, 6.477, 5.319], [2.781, 7.302, 2.0], [6.754, 3.194, 0.908]], "Si": [[3.246, 1.814, 7.954], [9.663, 0.331, 0.439], [6.65, 7.685, 6.597], [3.239, 1.67, 4.971], [9.513, 6.264, 2.23], [7.584, 3.503, 10.548], [4.976, 8.312, 10.621], [1.627, 5.79, 6.833], [6.311, 1.912, 4.589], [0.977, 6.551, 9.619], [9.013, 6.52, 5.234], [2.878, 2.507, 2.713], [7.412, 5.509, 8.328]]}}, "run_times": ["melt and quench on the learned potential PET-MAD-S 1.6 (with VASP's single points, to correct its pressure), 6 runs (95 to 102 atoms): 8,487 to 10,216 s each on 4 vCPUs (AMD EPYC).", "r²SCAN+rVV10 relaxation in VASP, 6 runs (95 to 102 atoms): 364 to 835 s each on 16 vCPUs (AMD EPYC, Intel Xeon).", "r²SCAN response to a field in VASP, 4 runs (95 to 102 atoms): 1,092 to 3,473 s each on 16 vCPUs (AMD EPYC, Intel Xeon).", "r²SCAN+rVV10 force constants in VASP, 4 runs (95 to 102 atoms): 632 to 1,980 s each on 16 vCPUs (AMD EPYC, Intel Xeon).", "r²SCAN+rVV10 elastic constants in VASP, 6 runs (95 to 102 atoms): 1,149 to 2,551 s each on 16 vCPUs (AMD EPYC, Intel Xeon).", "HSE06 levels in VASP, 4 runs (95 to 102 atoms): 134 to 409 s each on 16 vCPUs (AMD EPYC, Intel Xeon).", "r²SCAN optical spectrum in VASP, 4 runs (95 to 102 atoms): 988 to 1,803 s each on 16 vCPUs (AMD EPYC)."]}